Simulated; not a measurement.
{"formula": "NaTlTiCl6", "space_group": "P312", "property": "relaxed structure and formation energy", "method": {"name": "r²SCAN+rVV10", "program": "our DFT code"}, "notes": ["A learned potential took the relaxation's first steps, and DFT finished it. No distortion of lower symmetry was looked for, except any that an order of spins or orbitals brings, so the crystal may be unstable against one.", "The values with spin–orbit coupling rest on a further run, with no atom moved. All the others leave it out. In our tests on six compounds, our DFT code and VASP differed by 0.01 eV per atom on average in the coupling's effect on the formation energy.", "The hull is built from a list of measured and predicted phases of these elements, in the same method. Most of those were relaxed by a learned potential and then loosely by DFT, which in a few left the potential's cell as it was.", "In our tests the cohesive energies of 22 transition metals missed by 0.4 eV per atom on average, and a compound carries its elements' errors in proportion.", "Without spin–orbit coupling, which lowers free atoms of Tl, Pb, Bi and Po, the cohesive energy is too high.", "Our list of phases has no other structure of this formula, so none was compared.", "The gap of a halide in r²SCAN+rVV10 is typically 25 to 35% too narrow, by our tests."], "values": {"formation_energy_eV_per_atom": -1.791, "energy_above_hull_meV_per_atom": 56, "cohesive_energy_eV_per_atom": 3.6, "band_gap_eV": 1.64, "gap_is_direct": false, "least_direct_gap_eV": 1.75, "density_g_per_cm3": 3.21, "volume_Å3_per_atom": 28.06, "magnetic_order": "none", "formation_energy_with_spin_orbit_eV_per_atom": -1.77, "band_gap_with_spin_orbit_eV": 1.63, "least_direct_gap_with_spin_orbit_eV": 1.74, "dimensions_of_bonding": 3, "is_polar": false, "nearest_neighbours_Å": {"Ti–Cl": 2.35, "Na–Cl": 2.74, "Tl–Cl": 3.12}, "neighbours": {"Na": "6 Cl at 2.74 Å [NaCl₆ octahedron, angles 72 to 97°]", "Tl": "6 Cl at 3.12 Å [TlCl₆ octahedron, angles 83 to 97°]", "Ti": "6 Cl at 2.35 Å [TiCl₆ octahedron, angles 87 to 95°]", "Cl": "1 Ti at 2.35 Å, 1 Na at 2.74 Å and 1 Tl at 3.12 Å"}, "shortest_distances_of_other_pairs_Å": {"Na–Ti": 3.92}, "lowest_mixture_of_other_formulas": [{"formula": "Na2TiCl6", "space_group": "P2_1/c", "share_of_atoms": 0.5, "formation_energy_eV_per_atom": -2.019, "structure_is_from": "Alexandria"}, {"formula": "Tl2TiCl6", "space_group": "Fm-3m", "share_of_atoms": 0.5, "formation_energy_eV_per_atom": -1.675, "structure_is_from": "our own calculations"}], "energy_above_that_mixture_meV_per_atom": 56}, "structure": {"cell": {"a": 6.79, "c": 6.325}, "sites": [["Na", "1a", 0, 0, 0], ["Tl", "1d", "1/3", "2/3", 0.5], ["Ti", "1e", "2/3", "1/3", 0], ["Cl", "6l", 0.3761, 0.0624, 0.7827]], "relaxed_in": "r²SCAN+rVV10", "before_relaxation": {"source": "a calculated one from the Alexandria database", "space_group": "P312", "cell": {"a": 6.916, "c": 6.646}, "sites": [["Na", "1a", 0, 0, 0], ["Tl", "1d", "1/3", "2/3", 0.5], ["Ti", "1e", "2/3", "1/3", 0], ["Cl", "6l", 0.381, 0.0625, 0.793]]}}, "notes_on_the_results": {"notes": ["Through its 6 Cl, Na shares edges with 3 Ti, and corners with 6 Tl. Through its 6 Cl, Tl shares corners with 6 Na and 6 Ti. Through its 6 Cl, Ti shares edges with 3 Na, and corners with 6 Tl.", "The formation energy is relative to bcc Na, hcp Tl, ω-Ti (lower in r²SCAN+rVV10 than its usual form) and Cl₂ molecules.", "No moments survive from a start with parallel spins.", "The band gap is indirect, from A to L. The least direct gap lies at a point near k = (0, 0, 0.48). Here k is in the reciprocal axes of the conventional cell."], "on_the_method": {"known_error": "On compounds with a large volume per atom in our tests, it missed measured formation enthalpies by 0.06 eV per atom and volumes by 1.7% on average. Its competing phases and elements may have used any of our builds. Put on one zero, their energies agreed within 0.13 meV per atom in nine of ten, but about one magnetic run in fifty ended in another state."}}, "run_times": {"relaxation_and_ground_state": ["The learned potential PET-MAD, first guess at the structure, which DFT may not use (9 atoms): 11 s on 4 vCPUs (Intel Xeon).", "Our DFT code, r²SCAN+rVV10 single point, 2 runs (9 atoms): 9 s (36 k-points) and 18 s (4×4×4 k-mesh, spin-polarised) on 4 vCPUs (Intel Xeon).", "Our DFT code, r²SCAN+rVV10 relaxation, 2 runs (9 atoms, 4×4×4 k-mesh): 5 s (2 steps) and 11 s (7 steps) on 4 vCPUs (AMD EPYC).", "Our DFT code, r²SCAN+rVV10 relaxation (9 atoms, 150 k-points, 2 steps): 8 s on 16 vCPUs (Intel Xeon).", "Our DFT code, r²SCAN+rVV10 single point with band energies, 3 runs (9 atoms, 4×4×4 k-mesh): from 12 s (bands at 49 k-points) to 14 s (bands at 21 k-points) on 4 vCPUs, summing to 38 s.", "Our DFT code, r²SCAN+rVV10+SOC single point with band energies (9 atoms, 36 k-points, bands at 10 k-points): 12 s on 16 vCPUs (Intel Xeon).", "Together these used 11 vCPU-minutes."]}}